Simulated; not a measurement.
{"material": "amorphous Si₉₅Al₅ oxynitride with 44% N", "nominal_atomic_percent": {"Al": 1.91, "N": 27.2, "O": 34.62, "Si": 36.28}, "how_its_cells_were_made": "The learned potential PET-MAD-S 1.6 cooled 6 melts of about 100 atoms (starting temperature 3900 to 4300 K) at 86 to 95 K/ps, with its pressure corrected to DFT's, to 45% of their starting temperature, and then to 300 K in a few ps. VASP, in r²SCAN+rVV10 without spin, then relaxed each glass's atoms and volume at 0 K. Springs kept the hot anions from pairing. So fast a quench leaves more disorder than a real glass has, and the composition may really crystallise or unmix.", "cell": "Number 1 of 6. One cell's values scatter about the glass's.", "atoms_in_the_cell": {"Al": 2, "N": 28, "O": 35, "Si": 37}, "structure": {"method": "A learned potential's quench, last relaxed in r²SCAN+rVV10 by our DFT code.", "cubic_cell_side_angstrom": 10.747, "positions_angstrom": {"Al": [[5.53, 6.84, 5.85], [9.49, 4.87, 3.83]], "N": [[1.45, 7.92, 5.5], [6.8, 3.58, 6.8], [3.1, 7.69, 8.73], [5.5, 6.83, 10.08], [7.48, 0.99, 8.7], [8.67, 3.14, 8.8], [3.37, 9.74, 6.9], [4.66, 1.55, 0.09], [3.81, 7.24, 5.58], [2.66, 9.61, 4.18], [4.36, 1.31, 7.96], [5.07, 3.7, 8.94], [5.25, 6.02, 7.46], [0.81, 9.07, 7.85], [1.43, 5.39, 6.21], [9.54, 6.21, 2.39], [6.76, 5.76, 1.68], [0.2, 0.89, 8.01], [7.3, 8.5, 8.36], [7.68, 4.57, 4.06], [8.91, 1.7, 6.25], [5.21, 4.36, 4.22], [7.11, 7.97, 5.69], [2.66, 10.55, 9.39], [9.74, 7.28, 6.64], [7.51, 5.63, 8.73], [8.13, 7.54, 0.1], [9.2, 10.09, 1.42]], "O": [[7.34, 8.68, 2.72], [9.51, 9.71, 9.64], [10.24, 5.23, 8.26], [5.31, 9.32, 4.19], [0.63, 0.76, 10.62], [9.69, 4.85, 5.58], [9.1, 1.75, 0.4], [2.72, 3.2, 4.66], [10.66, 7.92, 0.46], [6.72, 2.01, 4.75], [10.62, 9.58, 5.0], [4.05, 6.49, 1.71], [9.07, 5.02, 0.02], [3.34, 3.73, 6.99], [0.68, 8.2, 2.81], [6.92, 2.88, 0.09], [6.06, 10.42, 6.87], [2.35, 2.48, 9.15], [8.03, 10.59, 4.08], [4.13, 10.66, 2.27], [9.22, 9.64, 7.03], [5.42, 10.05, 9.46], [0.37, 1.42, 4.91], [8.99, 2.06, 3.52], [0.83, 2.98, 6.74], [0.31, 1.26, 2.29], [1.43, 6.07, 1.36], [4.33, 0.71, 5.08], [6.64, 0.47, 1.86], [0.09, 3.76, 3.41], [5.92, 6.81, 3.95], [2.31, 6.1, 3.74], [4.86, 4.37, 0.63], [4.73, 2.27, 2.74], [3.05, 4.13, 2.34]], "Si": [[4.26, 0.46, 9.51], [7.89, 2.33, 7.5], [6.63, 3.62, 5.04], [0.19, 7.02, 1.79], [2.03, 3.79, 6.04], [3.05, 8.71, 5.63], [4.46, 6.87, 8.71], [10.21, 0.76, 0.99], [8.26, 8.2, 6.9], [7.13, 7.19, 9.49], [6.41, 5.35, 3.32], [4.53, 0.24, 6.65], [0.08, 8.57, 6.37], [4.11, 10.36, 3.85], [8.4, 6.08, 1.11], [10.64, 1.69, 6.47], [10.26, 10.08, 8.28], [10.62, 2.19, 3.54], [6.6, 8.35, 4.12], [5.11, 1.07, 1.7], [8.96, 4.79, 9.15], [1.47, 1.08, 9.27], [3.73, 2.85, 8.25], [5.29, 5.94, 0.79], [10.45, 5.67, 6.69], [6.19, 4.7, 8.0], [2.33, 6.46, 5.3], [2.49, 9.17, 8.33], [8.18, 1.34, 4.7], [5.36, 3.13, 10.51], [9.32, 8.79, 0.23], [3.91, 3.44, 3.54], [7.83, 10.23, 2.47], [6.67, 10.19, 8.39], [8.05, 2.07, 9.98], [2.72, 5.69, 2.24], [1.1, 8.98, 4.11]]}}, "density": {"method": "The volume that VASP's r²SCAN+rVV10 gave after the learned potential's quench.", "known_error": "It was 4% from the measured density (root mean square) in 45 oxide glasses and dense films.", "g_per_cm3": 2.74}, "thermal_conductivity": {"method": "Calculated by the harmonic theory of Allen and Feldman, in r²SCAN+rVV10 without spin, by our plane-wave PAW DFT code. That relaxed the cell's atoms again at its volume, to 0.003 eV/Å, and found its force constants by perturbation theory, at 500 eV and Γ. They were interpolated to 4×4×4 wavevectors, with the long-ranged forces of the Born charges. A mode's diffusivity sums its couplings to the others by the heat flux, and we gave that sum's delta function a Gaussian's standard deviation of 1.6 meV, which is four spacings of the lower half of the modes. The modes have Bose–Einstein statistics, and the structure is frozen at every temperature. Anharmonicity, the long free paths of sound waves, any electrons' heat and a film's interfaces are left out.", "known_error": "It usually reads low, and it failed its check on films. For about 55 bulk oxide glasses at room temperature, it gave a median 0.8 of the measured value, and 0.65 to 1.1 for eight in ten. About a quarter of those were measured as diffusivities, which we multiplied by our own heat capacities. For 19 oxide and nitride films the median was 0.8 too, but that range was 0.5 to 1.6, and it predicted the changes between one laboratory's films no better than assuming none. In–Zn and In–Ga–Zn oxides read 0.45 to 0.75, and no oxide of Hf or Zr could be checked. Other temperatures are nearly unchecked, and the cold values can be much lower still, as Si₃N₄'s was at 100 K.", "cautions": ["Some of these results are doubtful; see the notes after them."], "at_300_k_w_per_m_k": 1.11, "along_x_y_and_z_at_300_k_w_per_m_k": [1.12, 1.03, 1.16], "by_temperature_w_per_m_k": {"100 K": 0.432, "150 K": 0.676, "200 K": 0.861, "250 K": 1.0, "300 K": 1.11, "400 K": 1.25, "500 K": 1.34, "600 K": 1.39}, "notes_on_the_results": {"cautions": ["In this cell, halving or doubling the Gaussian changes the value at 100 K by 11%."]}}, "dielectric_response": {"method": "Perturbation theory in r²SCAN+rVV10 by our DFT code, on a shifted 2×2×2 mesh, with the ions' part from the harmonic modes at Γ. One soft mode can dominate that part in a cell.", "known_error": "These weren't themselves checked against measurements. In 356 oxide cells both constants were a median 2% above those of a method in VASP, whose static constant erred by about 25% against measured oxides. That one was 1.6 to 1.8 times too high for five of nine films with much La or Zr, and only 0.4 to 0.6 of the four highest measured constants, those of Nb₂O₅, SrTa₂O₆, LaLuO₃ and a bismuth borate.", "electronic_dielectric_constant": 3.03, "static_dielectric_constant": 6.03, "mean_born_charges_e": {"Al": 2.74, "N": -2.17, "O": -1.81, "Si": 3.21}}, "run_times": ["r²SCAN+rVV10 relaxation, perturbation theory with a field and Allen–Feldman sums in our DFT code (102 atoms): 384 s on 16 vCPUs (AMD EPYC)."]}